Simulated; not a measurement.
{"formula": "ZnSn0.5Ge0.5P2", "space_group": "I-42d", "property": "random alloy", "of": {"alloy": "ZnSn1-xGexP2", "x": 0.5}, "method": {"name": "r²SCAN on a special quasirandom cell of 128 atoms, at 0 K and without the entropy of mixing; the gap is HSE06's without spin–orbit coupling, self-consistent on one k-point, plus what a dense mesh adds in the end members, and with degenerate band edges averaged", "program": "The DFT code, and icet 4.0 for the arrangement", "known_error": "In our tests on 14 alloys of tetrahedral semiconductors, the gap (with spin–orbit coupling, where that was calculated) was on average 0.2 eV narrower than the measured one (mostly at low temperature); outside the nitrides the bowing was on average 0.1 eV off, and usually too small; and six alloys' interaction parameters lay on average 0.03 eV from those fitted to phase diagrams, usually above."}, "notes": ["A point with no name holds a band edge of an end member, and in the alloy may lie on a valley's slope.", "The gap with spin–orbit coupling is HSE06's, less the 0.02 eV that the coupling takes from the end members' gaps in r²SCAN, in proportion.", "The distances are means over each shared site's 4 nearest atoms.", "The formation energy is relative to hcp Zn, diamond Ge, grey Sn and black P (measured enthalpies usually start from red P or else from white P, which lies higher).", "Our list of phases has no other structure of this formula, so none was compared.", "Coordinates of k are in the reciprocal axes of the conventional cell."], "structure": {"cell": {"a": 5.548, "c": 11.043}, "sites": [["Zn", "4a", 0, 0, 0], [{"Sn": 0.5, "Ge": 0.5}, "4b", 0, 0, 0.5], ["P", "8d", 0.2411, 0.25, 0.125]], "relaxed_in": "r²SCAN", "starting_structure": "one between the relaxed ZnSnP2 and ZnGeP2, both begun in the structure of ZnSnP2, which is a calculated one from the Materials Project"}, "values": {"band_gap_eV": 1.85, "band_gap_with_spin_orbit_eV": 1.83, "gap_type": "indirect", "valence_top_at": "Γ", "conduction_bottom_at": "zone-boundary point k = (0.5, 0.5, 0)", "least_direct_gap_eV": 1.95, "gaps_to_the_conduction_edge_at_other_points_eV": {"near k = (0.14, 0, 1)": 1.89, "near k = (0, 0, 0.66)": 2.08}, "bowing_at_this_x_eV": 0.52, "end_members_gaps_in_this_structure_eV": {"ZnSnP2": 1.68, "ZnGeP2": 1.89}, "mixing_energy_meV_per_atom": 10.6, "interaction_parameter_eV_per_shared_site": 0.169, "formation_energy_eV_per_atom": -0.272, "density_g_per_cm3": 4.36, "volume_Å3_per_atom": 21.24, "volume_above_vegards_law_percent": 0.1, "mean_nearest_neighbour_distances_Å": {"Sn–P": 2.5, "Ge–P": 2.35}}, "ground_state": {"method": "r²SCAN", "program": "dft", "energy_above_hull_meV_per_atom": 11}, "notes_on_the_results": {"notes": ["The bowing is of the gap from Γ to zone-boundary point k = (0.5, 0.5, 0), which is 1.90 eV in ZnSnP2 and 2.06 in ZnGeP2.", "The structure is the supercell's average, in ZnSnP2's symmetry, and the atoms lie up to 0.15 Å from its sites. A learned potential took the relaxation's first steps, and DFT finished it."]}, "run_times": {"this_property": ["r²SCAN single point, 7 runs (8 atoms): from 5 s (32 k-points) to 12 s (128 k-points) on 4 vCPUs, summing to 64 s.", "r²SCAN relaxation, 2 runs (8 atoms, 75 k-points, 5 steps): 8 to 11 s each on 4 vCPUs.", "r²SCAN relaxation (128 atoms, 2×2×2 k-mesh, 4 steps): 3.0 min on 16 vCPUs (AMD EPYC).", "r²SCAN single point with band energies, 6 runs (8 atoms): from 7 s (16 k-points, bands at 4 k-points) to 11 s (75 k-points, bands at 16 k-points) on 4 vCPUs, summing to 57 s.", "r²SCAN single point with band energies (128 atoms, 1 k-point, bands at 7 k-points): 1.9 min on 16 vCPUs (AMD EPYC).", "r²SCAN+SOC single point with band energies, 3 runs (8 atoms): from 11 s (32 k-points, bands at 9 k-points) to 18 s (16 k-points, bands at 4 k-points) on 4 vCPUs, summing to 46 s.", "The learned potential PET-MAD, first guess at the structure, which DFT may not use (8 atoms): 17 s on 4 vCPUs (AMD EPYC).", "The learned potential PET-MAD, relaxations of the shaken end members, with the choice of their supercell (128 atoms): 63 s on 4 vCPUs (Intel Xeon).", "HSE06 single point with band energies, 4 runs (8 atoms, bands at 4 k-points): from 24 s (75 k-points) to 31 s (5×5×5 k-mesh) on 16 vCPUs (AMD EPYC), summing to 1.7 min.", "icet and the learned potential PET-MAD, search for a special quasirandom structure, and its relaxation to start DFT from (128 atoms): 47 s on 4 vCPUs (Intel Xeon).", "HSE06 single point with unfolded bands (128 atoms, 1 k-point, bands at 4 k-points): 38 min on 32 vCPUs (AMD EPYC).", "Together these used 22 vCPU-hours.", "Of these, the runs added for a random alloy's supercell (methods run: r²SCAN, a learned potential, HSE06, r²SCAN+SOC) used 22 vCPU-hours.", "A calculation may also rest on runs that weren't added for it.", "Its runs, timed or not, include those on its pure end members."]}}